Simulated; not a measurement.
{"film": "amorphous LaAlO₃", "guest": "Ti", "method": "Plane-wave PAW DFT in our DFT code, at Γ, in fixed periodic cells with one added atom of the guest. Many starts were proposed by a learned potential, and r²SCAN found every structure here, with a cutoff of 330 eV, coarse grids and a held total spin. Energies are single points at those structures, with a free spin and the program's search for lower electronic states, in r²SCAN, r²SCAN+rVV10 and PBEsol at 570 eV, and in HSE06 and DD-PBE0 at 510 eV. (The cutoffs are smooth, and the program's warnings quote their upper ends, 10% higher.) Another method may prefer another site, spin or path than r²SCAN's. DD-PBE0 is PBE0 with 1/ε∞ of exact exchange, here 0.29. A full shell with a wide gap was tested for a magnetic state only in r²SCAN. There is no spin–orbit coupling, and no thermal or zero-point term. A cell's highest filled and lowest empty Kohn–Sham levels are given where they lie at the guest, shifted for its images, which can put them outside the gap.", "cells": "The film is modelled by 6 periodic cells, with no surface, which were chosen from 8 for a low energy and a wide gap. First the learned potential PET-MAD-S 1.6 quenched them from the melt at a median rate of about 60 K/ps, with springs to keep hot anions from pairing. r²SCAN, in an earlier build of our DFT code, then aged each by keeping whichever of over 100 local disturbances lowered it, and r²SCAN+rVV10 relaxed it to zero stress. This record uses 2 of them.", "check_against_measurements": "We found no measured energy of solution or charge level to check these against. Ten ions' bonds in silica, two silicate glasses and As₂Se₃ were a mean of 3.7% from those in X-ray absorption, and mostly too long, which missed our mark of 3%. The measured ions have compensating charges nearby, which these lack, and six are in a glass of another composition.", "known_errors": "Cells scatter by a median 0.14 eV, and in 10 trials another seed's first search moved the stablest energy by a mean of 0.15 eV (each about 6% of a typical one), and at worst by 0.65 eV. In cells four times as large, 9 energies at charge +1 moved by a mean of 0.02 eV (about 1%), 16 at +2 by 0.10 eV (2%), and 10 at higher charges by 0.25 eV (5%), and at worst by 0.53 eV. About a tenth of charged sites have a potential that is centred away from the guest, and can be further off. VASP's r²SCAN, at the same structures, differed from 21 energies of solution by a mean of 0.04 eV (1.5%). A search twice as hard found a site over 0.1 eV lower for 16 of 81 charges, and ended that much higher for 3. Real films have rarer and deeper sites, and other defects, than a few small cells do, and their density may differ.", "film_alone": {"atoms_in_a_cell": {"Al": 21, "La": 21, "O": 63}, "density_g_per_cm3": 4.99, "r²SCAN_permittivity_at_Γ_as_a_median_of_three_cells": {"static": 16.14, "optical": 3.48}, "gap_at_Γ_eV": {"r²SCAN": 4.15, "r²SCAN+rVV10": 4.06, "PBEsol": 3.61, "HSE06": 5.2, "DD-PBE0": 6.3}}, "definitions": "An energy of solution is that of moving one atom from its own crystal (hcp Ti, relaxed in each semilocal method on a dense mesh), or from the vacuum, to the lowest site found in a cell. Any electrons go to or from the middle of that method's gap. A real contact sets another Fermi level, and each eV higher adds the charge × 1 eV, so a negative energy needn't mean that the metal dissolves. A charge is the whole cell's, and needn't be the guest's oxidation state. Its images are corrected by Kumagai and Oba's scheme. Charges from 0 to +4 were tried. A learned potential relaxed over 100 starts in a cell, in its voids and its bonds, and at each charge r²SCAN relaxed the lowest few and some others. In cell 1 r²SCAN also started from low sites found there for W, Pd and Ru. In cell 2 r²SCAN also started from low sites found there for Mg, Ir and Cr. The guest replaces no atom, so a slow reaction with the film could end lower. A charge has values only if r²SCAN leaves no loose electron, hole or spin in the film in at least half of the cells, though the film's own bonds may take up or give a pair of electrons. A level under 0 or over the gap lies in a band. Two of the film's atoms count as bonded up to 0.33 Å over their covalent radii's sum, unless both are Si, Ge, B or P and they share two or more N, O or C neighbours. A bond is listed as broken or made only if their distance also changes by over 0.5 Å, and a metal's contacts with metals, Si or Ge aren't listed.", "stablest_charge_at_mid-gap": {"r²SCAN": "+4", "r²SCAN+rVV10": "+4", "PBEsol": "+4", "HSE06": "+4", "DD-PBE0": "+4"}, "its_mean_energy_of_solution_eV": {"from_its_crystal": {"r²SCAN": -3.45, "r²SCAN+rVV10": -3.73, "PBEsol": -3.38}, "from_the_free_atom": {"r²SCAN": -8.1, "r²SCAN+rVV10": -8.61, "PBEsol": -9.21, "HSE06": -8.29, "DD-PBE0": -8.47}}, "references'_moments_μB": {"the_free_atom": {"r²SCAN": 4.0, "r²SCAN+rVV10": 4.0, "PBEsol": 4.0, "HSE06": 2.0, "DD-PBE0": 2.0}}, "mean_charge_levels_over_the_valence_edge_eV": {"r²SCAN": {"+4/+3": 2.52, "+3/+2": 3.28, "+2/+1": 3.5}, "r²SCAN+rVV10": {"+4/+3": 2.51, "+3/+2": 3.22, "+2/+1": 3.5}, "PBEsol": {"+4/+3": 2.5, "+3/+2": 3.03, "+2/+1": 3.22}, "HSE06": {"+4/+3": 2.99, "+3/+2": 4.17, "+2/+1": 4.26}, "DD-PBE0": {"+4/+3": 3.52, "+3/+2": 4.8, "+2/+1": 4.91}}, "methods_agree_on": {"the_stablest_charge": true, "the_sign_from_its_crystal": true, "the_sign_from_the_free_atom": true}, "by_charge": {"+1": {"mean_from_its_crystal_eV": {"r²SCAN": -0.38, "r²SCAN+rVV10": -0.6, "PBEsol": -0.05}, "mean_from_the_free_atom_eV": {"r²SCAN": -5.03, "r²SCAN+rVV10": -5.47, "PBEsol": -5.87, "HSE06": -4.67, "DD-PBE0": -4.69}, "r²SCAN_lowest_sites": {"cell 1": {"from_its_crystal_eV": -0.36, "charge_correction_in_that_eV": 0.04, "film's_bonds_changed": {"broken": {"Al–O": 1, "La–O": 9}, "made": {"La–O": 12}}, "neighbours_Å": "O 2.09, O 2.10, O 2.17, O 2.27, O 2.33", "guest's_Bader_charge_e": 1.27, "cell's_moment_μB": 3.0, "guest's_Hirshfeld_moment_μB": 1.76, "highest_filled_level": {"over_the_film's_valence_edge_eV": 3.38, "share_on_the_guest": 0.62}, "atoms_within_3.6_Å_of_the_guest_xyz": "O -0.11 -1.72 -1.18; O 0.52 -0.73 1.90; O -0.44 1.85 1.03; O -0.39 1.03 -1.98; O -2.32 -0.16 -0.10; Al 2.14 -1.34 2.05; La 1.76 2.30 1.51; La -1.86 2.63 -0.57; La -1.60 -1.53 2.48; La -2.04 -0.69 -2.55; Al 1.03 1.86 -2.60; Al -0.98 -3.20 -0.80; O 1.61 2.83 -1.23"}, "cell 2": {"from_its_crystal_eV": -0.41, "charge_correction_in_that_eV": 0.12, "film's_bonds_changed": {"broken": {"La–O": 4}, "made": {"La–O": 4}}, "neighbours_Å": "O 1.85, O 1.99, O 2.10, O 2.17, O 2.75", "guest's_Bader_charge_e": 1.26, "cell's_moment_μB": 1.0, "guest's_Hirshfeld_moment_μB": 0.59, "highest_filled_level": {"over_the_film's_valence_edge_eV": 3.06, "share_on_the_guest": 0.6}, "atoms_within_3.6_Å_of_the_guest_xyz": "O -0.28 -0.07 -1.83; O 1.91 0.51 -0.20; O -0.18 1.20 1.72; O -2.14 0.34 0.14; Al -1.84 0.67 1.84; O 1.46 -1.59 1.71; Al 2.65 -0.89 0.60; La 0.62 3.08 0.38; La -2.22 1.62 -1.91; Al -0.24 -1.18 -3.16; La 2.12 1.04 -2.55; La 0.56 -3.45 0.24"}}}, "+2": {"mean_from_its_crystal_eV": {"r²SCAN": -1.81, "r²SCAN+rVV10": -2.07, "PBEsol": -1.46}, "mean_from_the_free_atom_eV": {"r²SCAN": -6.45, "r²SCAN+rVV10": -6.94, "PBEsol": -7.29, "HSE06": -6.33, "DD-PBE0": -6.45}, "r²SCAN_lowest_sites": {"cell 1": {"from_its_crystal_eV": -1.91, "charge_correction_in_that_eV": 0.29, "film's_bonds_changed": {"broken": {"Al–O": 1, "La–O": 8}, "made": {"La–O": 12}}, "neighbours_Å": "O 1.99, O 2.01, O 2.12, O 2.17, O 2.31", "guest's_Bader_charge_e": 1.6, "cell's_moment_μB": 2.0, "guest's_Hirshfeld_moment_μB": 1.37, "highest_filled_level": {"over_the_film's_valence_edge_eV": 2.81, "share_on_the_guest": 0.69}, "atoms_within_3.6_Å_of_the_guest_xyz": "O 0.61 -0.82 1.70; O 0.07 -1.64 -1.16; O -0.30 1.87 0.95; O -2.17 0.02 -0.20; O -0.27 1.08 -2.02; La -1.71 2.71 -0.65; Al 2.26 -1.32 1.98; La -1.92 -0.60 -2.63; Al -0.82 -3.13 -0.84; La -1.48 -1.59 2.55; La 1.88 2.42 1.46; Al 1.14 1.90 -2.66; O 1.73 2.87 -1.28"}, "cell 2": {"from_its_crystal_eV": -1.7, "charge_correction_in_that_eV": 0.41, "film's_bonds_changed": {"broken": {"Al–O": 2, "La–O": 9}, "made": {"Al–O": 3, "La–O": 12}}, "neighbours_Å": "O 1.85, O 1.93, O 1.94, O 2.08", "guest's_Bader_charge_e": 1.49, "cell's_moment_μB": 0.0, "guest's_Hirshfeld_moment_μB": 0.01, "highest_filled_level": {"over_the_film's_valence_edge_eV": 2.3, "share_on_the_guest": 0.62}, "atoms_within_3.6_Å_of_the_guest_xyz": "O -0.86 1.33 0.95; O 1.07 1.03 -1.23; O -0.96 -1.40 0.93; O 0.72 -1.59 -1.13; Al 1.72 -0.44 -1.98; Al 0.15 -2.41 1.87; La -1.51 -2.70 -1.24; O -3.32 -0.47 -0.78; La -2.27 -0.07 2.59; La -2.43 2.61 -0.24"}}}, "+3": {"mean_from_its_crystal_eV": {"r²SCAN": -3.01, "r²SCAN+rVV10": -3.26, "PBEsol": -2.69}, "mean_from_the_free_atom_eV": {"r²SCAN": -7.66, "r²SCAN+rVV10": -8.13, "PBEsol": -8.51, "HSE06": -7.9, "DD-PBE0": -8.09}, "r²SCAN_lowest_sites": {"cell 1": {"from_its_crystal_eV": -2.85, "charge_correction_in_that_eV": 0.73, "film's_bonds_changed": {"broken": {"Al–O": 1, "La–O": 8}, "made": {"La–O": 12}}, "neighbours_Å": "O 1.91, O 1.94, O 1.99, O 2.02, O 2.34", "guest's_Bader_charge_e": 1.97, "cell's_moment_μB": 1.0, "guest's_Hirshfeld_moment_μB": 0.77, "highest_filled_level": {"over_the_film's_valence_edge_eV": 1.65, "share_on_the_guest": 0.7}, "lowest_empty_level": {"over_the_film's_valence_edge_eV": 3.12, "share_on_the_guest": 0.65}, "atoms_within_3.6_Å_of_the_guest_xyz": "O 0.75 -0.72 1.60; O 0.21 -1.53 -1.18; O -0.07 1.80 0.84; O -2.00 0.08 -0.27; O -0.12 1.11 -2.06; La -1.52 2.78 -0.73; Al -0.66 -3.06 -0.90; La -1.78 -0.53 -2.74; Al 2.41 -1.25 1.91; La -1.34 -1.64 2.59; Al -3.44 0.24 0.73; O -1.54 -3.13 0.65; Al 1.29 1.95 -2.70"}, "cell 2": {"from_its_crystal_eV": -3.17, "charge_correction_in_that_eV": 0.81, "film's_bonds_changed": {"broken": {"Al–O": 1, "La–O": 17}, "made": {"Al–O": 1, "La–O": 12}}, "neighbours_Å": "O 1.86, O 1.99, O 2.00, O 2.05, O 2.16", "guest's_Bader_charge_e": 1.96, "cell's_moment_μB": 1.0, "guest's_Hirshfeld_moment_μB": 0.8, "highest_filled_level": {"over_the_film's_valence_edge_eV": 3.08, "share_on_the_guest": 0.73}, "atoms_within_3.6_Å_of_the_guest_xyz": "O -0.70 -1.72 0.07; O 1.94 0.17 -0.37; O -0.20 0.70 -1.86; O 0.29 1.39 1.47; O -2.02 0.73 0.28; Al -1.42 1.24 1.86; O 1.72 -1.49 1.89; Al 2.86 -0.78 0.75; Al -0.06 -0.44 -3.18; La -3.04 -1.39 0.54; O 0.41 -2.07 -2.74; La -2.38 1.85 -1.78; La 2.33 1.52 -2.16; O -2.12 -0.08 2.86"}}}, "+4": {"mean_from_its_crystal_eV": {"r²SCAN": -3.45, "r²SCAN+rVV10": -3.73, "PBEsol": -3.38}, "mean_from_the_free_atom_eV": {"r²SCAN": -8.1, "r²SCAN+rVV10": -8.61, "PBEsol": -9.21, "HSE06": -8.29, "DD-PBE0": -8.47}, "r²SCAN_lowest_sites": {"cell 1": {"from_its_crystal_eV": -2.8, "charge_correction_in_that_eV": 1.41, "film's_bonds_changed": {"broken": {"Al–O": 2, "La–O": 11}, "made": {"La–O": 12}}, "neighbours_Å": "O 1.84, O 1.88, O 1.94, O 1.94, O 2.01", "guest's_Bader_charge_e": 2.3, "cell's_moment_μB": 0, "lowest_empty_level": {"over_the_film's_valence_edge_eV": 2.39, "share_on_the_guest": 0.68}, "atoms_within_3.6_Å_of_the_guest_xyz": "O -1.83 -0.15 0.04; O 0.78 -0.74 1.54; O 0.28 -1.58 -1.08; O 0.01 1.73 0.87; O 0.09 0.94 -1.78; La -1.46 2.82 -0.61; La -1.70 -0.66 -2.69; Al -0.54 -3.13 -0.77; Al 2.43 -1.32 1.94; La -1.31 -1.65 2.67; Al 1.41 1.87 -2.55; Al -3.37 0.21 0.91; O -1.42 -3.22 0.78"}, "cell 2": {"from_its_crystal_eV": -4.1, "charge_correction_in_that_eV": 1.54, "film's_bonds_changed": {"broken": {"Al–O": 1, "La–O": 17}, "made": {"Al–O": 1, "La–O": 12}}, "neighbours_Å": "O 1.78, O 1.89, O 1.89, O 1.92, O 2.10", "guest's_Bader_charge_e": 2.27, "cell's_moment_μB": 0, "lowest_empty_level": {"over_the_film's_valence_edge_eV": 3.12, "share_on_the_guest": 0.7}, "atoms_within_3.6_Å_of_the_guest_xyz": "O -0.63 -1.66 0.16; O 1.86 0.09 -0.30; O -0.22 0.62 -1.77; O 0.22 1.13 1.54; O -1.97 0.66 0.28; Al -1.50 1.17 1.91; O 1.74 -1.57 1.94; Al 2.85 -0.85 0.79; Al -0.08 -0.49 -3.15; O 0.38 -2.12 -2.69; La -3.08 -1.44 0.57; La 2.36 1.48 -2.13; La -2.43 1.84 -1.76"}}}}, "charges_with_no_value": {"0": "In r²SCAN an electron lies in the film, away from the guest, in most or all of the cells."}, "notes_on_the_results": {"doubts": ["At charge +1 in cell 1, in r²SCAN, r²SCAN+rVV10, PBEsol, HSE06 and DD-PBE0, much of the spin lies in the film, away from the guest."]}, "run_times": ["the guest's starting places, by geometry alone, 2 runs: 5 s each on 4 vCPUs (AMD EPYC 9755).", "relaxations with a learned potential, and not DFT, 20 runs (106 atoms): 6 to 24 s each on one shared H100.", "relaxations at each charge, in r²SCAN at the searches' cutoff, in our DFT code, 2 runs (106 atoms): 177 to 225 s each on one H100.", "relaxations at each charge, in r²SCAN at the searches' cutoff, in our DFT code, 11 runs (106 atoms): 204 to 3,775 s each on 4 vCPUs (AMD EPYC, AMD EPYC 9755).", "relaxations of the film with the guest taken out, in r²SCAN at the searches' cutoff, in our DFT code, 4 runs (105 atoms): 190 to 902 s each on 4 vCPUs (AMD EPYC 9755).", "single points in r²SCAN, with the search for lower states, in our DFT code, 4 runs (105 atoms): 72 to 389 s each on 8 vCPUs (AMD EPYC 9755).", "single points in r²SCAN, then r²SCAN+rVV10, then PBEsol, with the search for lower states, in our DFT code, 12 runs (105 to 106 atoms): 85 to 1,384 s each on 8 vCPUs (AMD EPYC, AMD EPYC 9755, Intel Xeon).", "single points in HSE06, then DD-PBE0, with the search for lower states, in our DFT code, 2 runs (105 atoms): 16 to 19 s each on one H200.", "single points in HSE06, then DD-PBE0, with the search for lower states, in our DFT code, 10 runs (106 atoms): 18 to 60 s each on one H100.", "the free atom in r²SCAN, in our DFT code (1 atoms): 245 s on 8 vCPUs (AMD EPYC).", "the free atom in r²SCAN+rVV10, in our DFT code (1 atoms): 95 s on 8 vCPUs (AMD EPYC).", "the free atom in PBEsol, in our DFT code (1 atoms): 60 s on 8 vCPUs (AMD EPYC).", "the free atom in HSE06, in our DFT code (1 atoms): 80 s on 8 vCPUs (AMD EPYC).", "the free atom in DD-PBE0, in our DFT code (1 atoms): 128 s on 8 vCPUs (AMD EPYC 9755).", "the guest's own crystal, relaxed in r²SCAN, in our DFT code (2 atoms): 14 s on 8 vCPUs (AMD EPYC).", "the guest's own crystal, relaxed in r²SCAN+rVV10, in our DFT code (2 atoms): 18 s on 8 vCPUs (AMD EPYC).", "the guest's own crystal, relaxed in PBEsol, in our DFT code (2 atoms): 10 s on 8 vCPUs (AMD EPYC)."]}